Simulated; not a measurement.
{"formula": "V3Mn2Al3", "space_group": "Immm", "property": "magnetic ordering temperature, exchange couplings and magnons", "method": {"name": "r²SCAN linear response, with a classical Monte Carlo", "program": "The DFT code and UppASD 6.0.2"}, "notes": ["The spins are turned slightly, with all the electrons free to relax, and the energy is mapped on E = −Σ J e·e over pairs of unit vectors, so a positive J favours parallel spins.", "In a ferrimagnet the Curie–Weiss temperature describes only the susceptibility far above the transition, and says little about the transition itself.", "The Curie–Weiss temperature is much rougher than an ordering temperature, and can have the wrong sign where couplings compete.", "A coupling's neighbours are the number of such pairs that an atom of its first site has, on average.", "An element's sites are numbered as they come in the structure.", "The remaining notes are on the crystal's structure and ground state.", "r²SCAN can give a metal moments that are too large, or that the real one lacks, and can choose the wrong order.", "r²SCAN's large moments on V made several metals' volumes over 5% too large in our tests."], "structure": {"cell": {"a": 4.164, "b": 4.242, "c": 12.692}, "sites": [["V", "2a", 0, 0, 0], ["V", "4j", 0.5, 0, 0.1321], ["Mn", "4i", 0, 0, 0.2477], ["Al", "2c", 0.5, 0.5, 0], ["Al", "4j", 0.5, 0, 0.3673]], "relaxed_in": "r²SCAN", "starting_structure": "a calculated one from the Alexandria database"}, "values": {"curie_temperature_K": 1740, "mean_field_temperature_K": 2460, "curie_weiss_temperature_K": -2330, "model_keeps_the_order": true, "magnon_bandwidth_meV": 836, "spin_wave_stiffness_meV_Å2": 2400, "exchange_stiffness_pJ_per_m": 34, "mean_spins_with_what_they_induce_μB": {"V1": 1.84, "V2": 1.83, "Mn": 2.92}, "chief_couplings": [{"pair": "V2–Mn", "distance_Å": 2.55, "neighbours": 2, "spins": "opposed", "J_meV": -136.3}, {"pair": "V2–Mn", "distance_Å": 2.61, "neighbours": 2, "spins": "opposed", "J_meV": -129.4}, {"pair": "V2–Mn", "distance_Å": 4.92, "neighbours": 4, "spins": "opposed", "J_meV": -8.2}, {"pair": "V1–V2", "distance_Å": 2.67, "neighbours": 4, "spins": "opposed", "J_meV": -95.1}, {"pair": "Mn–Mn", "distance_Å": 2.97, "neighbours": 4, "spins": "parallel", "J_meV": -7.6}, {"pair": "V1–Mn", "distance_Å": 3.14, "neighbours": 2, "spins": "parallel", "J_meV": -24.4}, {"pair": "V1–Mn", "distance_Å": 4.37, "neighbours": 8, "spins": "parallel", "J_meV": 6.8}, {"pair": "V2–V2", "distance_Å": 3.35, "neighbours": 1, "spins": "parallel", "J_meV": -17.9}, {"pair": "V1–V1", "distance_Å": 4.24, "neighbours": 2, "spins": "parallel", "J_meV": 45.8}]}, "ground_state": {"method": "r²SCAN", "program": "dft", "energy_above_hull_meV_per_atom": null, "magnetic_order": "ferrimagnetic"}, "notes_on_the_results": {"notes": ["In this calculation it is a metal.", "All of one atom's couplings add up to: V1 +520, V2 +736, Mn +575 meV. In such a sum each counts as positive where it favours this order. The model fades them out between 12 and 24 Å, and each sum is of the faded ones, though the chief couplings are given whole. In the model, parallel spins lie 636 meV per spin above this order, with the structure held.", "In the model this order is stable against every small turn, so no spiral, canting or other order lies lower.", "The magnons are from linear spin-wave theory without anisotropy. Their stiffness is the geometric mean of three principal values that run from 2100 to 3100 meV Å². The higher magnons would be broadened by the electrons' spin flips.", "The response is on a k-mesh of 864 points, with a smearing of 0.1 eV.", "A metal's distant couplings converge slowly. In our test on 142 metals of up to 16 atoms, by the force theorem, a k-mesh 1.5 times as fine, with the couplings faded out by 36 Å, changed the mean-field temperature by a median 1%. It changed those stiffnesses and magnon speeds that we would give as values by a median 3%, and one in ten by over 14%, and it reversed the order's stability against small turns in 9 of the metals.", "The remaining notes are on the crystal's structure and ground state.", "The energy above the hull isn't given, since it didn't pass our checks."]}, "run_times": {"this_property": ["r²SCAN single point (8 atoms, 147 k-points, spin-polarised, light settings): 12 s on 4 vCPUs (Intel Xeon).", "r²SCAN single point with exchange couplings (8 atoms, 864 k-points, spin-polarised): 23 min on 4 vCPUs (Intel Xeon).", "UppASD, classical Heisenberg Monte Carlo temperature scan with the model's ground state and spin waves (5 spins and 6,395 couplings per cell, supercells of some thousands of spins): 12 min on 4 vCPUs (Intel Xeon).", "Together these used 2.4 vCPU-hours."]}}